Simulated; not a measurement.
{"fragment": "SiH2Cl2", "formula": "SiH2Cl2", "covered_by": "Si*, 12 in the cell, or 8.9 a nm²", "face": "Mo₃Si(110)", "about": "Part of a network of reactions for the thermal atomic layer deposition of Mo3Si on itself. The slab was cut from the crystal at rev-vdW-DF2's lattice (a = 4.891 Å), and is 6.7 Å thick, with its lowest 44% of atoms held and Si outermost. In rev-vdW-DF2 it had the lowest surface energy of 15 endings of 5 low-index faces that aren't polar, each in its smallest cell, at chemical potentials midway between those of the film's equilibria with its two neighbouring solids. In rev-vdW-DF2's tests of this slab with Cl, CO and an adatom, a finer k-mesh than the energies' moved an energy of adsorption by up to 0.008 eV (0.5%), a wider cell (where the site was the same) by 0.005 eV (0.3%), and more held layers by 0.05 eV (3.1%), where the percentages are of those energies' mean size.", "method": "Plane-wave PAW DFT in our DFT code. rev-vdW-DF2 made the structures and vibrations, from starts that learned potentials proposed, and r²SCAN+rVV10, optB88-vdW and RPBE are single points on those structures. optB88-vdW is close kin to rev-vdW-DF2, so their agreement shows little. RPBE has no dispersion, so it binds large fragments too weakly, to the slab and to each other. A star marks what is adsorbed. Energies are electronic, with no zero-point energy unless they say so. PET-MAD ran with D3 dispersion. The slab is Mo48Si24, with its lowest 32 atoms held, in a cell of 1.35 nm² by 25 Å, with a dipole correction. Its k-mesh is 2×2 shifted for structures and 3×3 shifted for energies, which are extrapolated from a Gaussian smearing of 0.2 eV. Each energy had a search for lower electronic states. rev-vdW-DF2's also tested for a magnet, and the other methods have spin only where it found one. In a bond or a structure the slab's atoms are marked (s) and the layer's (l), and z is from the slab's highest atom under the layer alone. Atoms count as bonded within 1.22 times the sum of their covalent radii plus 0.1 Å, and hollows of different stacking aren't told apart. Wavenumbers are with the slab held still, so by the reduced mass the stretch of a bond to one of its atoms is too low, by up to about half where that atom is much the lighter. The layer is held still too, so the stretch of a heavy atom's bond to one of its light atoms can be several times too low. The layer serves as the surface. Its atoms stay near their places in the lowest arrangement found in which all touch the slab, and none of the slab's moves by over about 1.8 Å. Each energy is taken against that layer alone. Whatever the equation names is added to the whole layer. Whether such a layer would form, or last at a process's temperature, isn't tested here.", "the_layer_alone_in_rev-vdW-DF2": {"copies_by_their_bonds": {"Si to 3 Mo and 2 Si": 6, "Si to 2 Mo and 2 Si": 4, "Si to 3 Mo and 1 Si": 2}, "contacts_of_bonding_length_between_copies": {"Si–Si": 9}}, "known_errors": ["Against 9 binding energies of H, O and small molecules on Ru, Rh and Ir, derived from measurements, the mean absolute error was 0.33 eV (29% of the mean size) in rev-vdW-DF2, 0.49 (43%) in r²SCAN+rVV10, 0.33 (29%) in optB88-vdW and 0.29 (25%) in RPBE. In rev-vdW-DF2, all of them were too strong. RPBE's error is mostly that of NH₃ and two alkanes, which it binds too weakly or not at all. In rev-vdW-DF2, 7 differences between them of over 0.2 eV (0.61 on average) were 25% off, and 100% had the right sign. So rev-vdW-DF2 missed our pass mark (0.2 eV and 25%, with differences under 50% off and 85% right in sign). Trends between faces are barely tested. No measured case had a halogen, a precursor or a large ligand, or was on Mo or a compound.", "That check is of clean faces. Among spectators only two values were checked, water's binding among O on Ru and CO's barrier to burning among O on Rh (with 0.44 of a layer, against the measured 0.5), and the mean absolute error was 0.18 eV (20% of the mean size) in rev-vdW-DF2, 0.33 (37%) in r²SCAN+rVV10, 0.18 (21%) in optB88-vdW and 0.27 (30%) in RPBE. These are too few for a pass.", "A lower arrangement may exist. A fragment that is no step's reactant has seldom had such a start.", "Of 161 random states and tops on covered faces, a search twice as long from another seed found one lower by over 0.1 eV for 29 (18%), by 1.12 eV at most, and only a higher one for 25. It found one for 1 of the 2 that had none.", "In 14 random cases with no spin in the narrower cells, VASP's r²SCAN+rVV10 gave the saddles' heights over their two ends within 0.008 eV of this program's on average (1.0% of their mean size), and 0.04 eV at worst."], "search": "The learned potential PET-MAD relaxed 112 starts, and then 64 changes to the lowest. The starts brought the free molecule down onto the layer, so a lower form may lie behind a barrier. Another learned potential relaxed the lowest again, with more starts. DFT relaxed 5 of the proposed structures.", "reaction": "SiH2Cl2(g) → SiH2Cl2*", "its_energy_eV": {"covered": {"rev-vdW-DF2": -0.44, "r²SCAN+rVV10": -0.44, "optB88-vdW": -0.55, "RPBE": 0.22, "range": "0.77 eV, 187% of their mean size (0.11 eV without RPBE)", "signs": "differ, but only by RPBE's"}, "clean": {"rev-vdW-DF2": -1.57, "r²SCAN+rVV10": -1.67, "optB88-vdW": -1.44, "RPBE": -0.77}}, "rise_from_the_clean_face_eV": {"rev-vdW-DF2": 1.12, "r²SCAN+rVV10": 1.23, "optB88-vdW": 0.89, "RPBE": 0.98, "range": "0.34 eV, 32% of their mean size (0.34 eV without RPBE)", "signs": "agree"}, "in_rev-vdW-DF2": {"bonded": "no bond to the slab", "bonded_on_the_clean_face": "Si to 2 Mo and 2 Si; H to 1 Mo (×2)", "bonds_to_the_slab_Å": "none, and the nearest contact is 3.10 Å", "own_bonds_Å": {"Cl1–Si2": 2.06, "Si2–H3": 1.48, "Si2–H4": 1.48, "Si2–Cl5": 2.06}, "bader_charge_e": -0.04, "bader_charges_e": {"Cl1": -0.76, "Si2": 2.74, "H3": -0.63, "H4": -0.64, "Cl5": -0.75}, "work_function_eV": {"the_layer_alone": 4.97, "with_it": 4.92}, "wavenumbers_cm-1": "12 17 29 43 46 63 176 493 546 565 674 820 907 2181 2211", "structure_Å": "Cl1 0.00 0.00 3.52; Si2 1.81 -0.92 3.90; H3 1.68 -1.68 5.16; H4 2.17 -1.75 2.73; Cl5 3.27 0.51 4.15"}, "notes": ["SiH2Cl2* is bound differently on the clean face (Si to 2 Mo and 2 Si; H to 1 Mo (×2)), so the two faces' values are of unlike states."], "doubts": ["Some of these results are doubtful; see the notes after them."], "notes_on_the_results": {"doubts": ["In rev-vdW-DF2 2 of 3 starts of SiH2Cl2* on the clean face didn't stay as they were. The lowest of those became SiHCl2* + H*, 0.31 eV above the given state, which may be short-lived."]}, "run_times": ["a search for a fragment's layers with the learned potential PET-MAD (104 atoms): 2,033 s on 16 vCPUs (AMD EPYC).", "anneals by molecular dynamics, and relaxations with a learned potential, and not DFT (84 atoms): 94 s on one shared H100.", "relaxations with a learned potential, and not DFT, 2 runs (84 to 89 atoms): 1 to 20 s each on one shared H100.", "rev-vdW-DF2 relaxation of a slab in our DFT code, 9 runs (84 to 89 atoms): 54 to 542 s each on 16 vCPUs (AMD EPYC, Intel Xeon).", "rev-vdW-DF2 single point on a slab in our DFT code, with a search for lower electronic states, 4 runs (84 to 89 atoms): 22 to 727 s each on 16 vCPUs (AMD EPYC, Intel Xeon).", "a search for a fragment's poses with the learned potential PET-MAD (89 atoms): 448 s on 16 vCPUs (Intel Xeon).", "r²SCAN+rVV10 single point on a slab in our DFT code, with a search for lower electronic states, 2 runs (84 to 89 atoms): 233 to 652 s each on 16 vCPUs (Intel Xeon).", "optB88-vdW single point on a slab in our DFT code, with a search for lower electronic states, 2 runs (84 to 89 atoms): 54 to 70 s each on 16 vCPUs (AMD EPYC, Intel Xeon).", "RPBE single point on a slab in our DFT code, with a search for lower electronic states, 2 runs (84 to 89 atoms): 61 to 104 s each on 16 vCPUs (Intel Xeon).", "rev-vdW-DF2 force constants of an adsorbate by finite differences in our DFT code (89 atoms): 434 s on 16 vCPUs (AMD EPYC)."]}